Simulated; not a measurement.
{"step": "CH3CH2OH* → CH3CH2O* + H*", "covered_by": "PhEt*, 3 in the cell, or 1.7 a nm²", "abbreviations": {"PhEt": "ethylbenzene, C8H10"}, "face": "Mo(110)", "about": "Part of a network of reactions for the thermal atomic layer deposition of Mo on itself. The slab was cut from the crystal at rev-vdW-DF2's lattice (a = 3.149 Å), and is 6.7 Å thick, with its lowest 50% of atoms held. In rev-vdW-DF2's tests of this slab with Cl, CO and an adatom, a finer k-mesh than the energies' moved an energy of adsorption by up to 0.03 eV (1.5%), a wider cell (where the site was the same) by 0.02 eV (0.8%), and more held layers by 0.02 eV (0.9%), where the percentages are of those energies' mean size. ", "method": "Plane-wave PAW DFT in our DFT code. rev-vdW-DF2 made the structures and vibrations, from starts that learned potentials proposed, and r²SCAN+rVV10, optB88-vdW and RPBE are single points on those structures. optB88-vdW is close kin to rev-vdW-DF2, so their agreement shows little. RPBE has no dispersion, so it binds large fragments too weakly, to the slab and to each other. A star marks what is adsorbed. Energies are electronic, with no zero-point energy unless they say so. PET-MAD ran with D3 dispersion. The slab is Mo100, with its lowest 50 atoms held, in a cell of 1.75 nm² by 25 Å, with a dipole correction. Its k-mesh is 2×2 shifted for structures and 3×3 for energies, which are extrapolated from a Gaussian smearing of 0.2 eV. Each energy had a search for lower electronic states. rev-vdW-DF2's also tested for a magnet, and the other methods have spin only where it found one. In a bond or a structure the slab's atoms are marked (s) and the layer's (l), and z is from the slab's highest atom under the layer alone. Atoms count as bonded within 1.22 times the sum of their covalent radii plus 0.1 Å, and hollows of different stacking aren't told apart. Wavenumbers are with the slab held still, so by the reduced mass the stretch of a bond to one of its atoms is too low, by up to about half where that atom is much the lighter. The layer is held still too, so the stretch of a heavy atom's bond to one of its light atoms can be several times too low. The layer's copies are spectators, and whatever the equation names is added to them. Every structure has that same count, which stay whole on the slab but are arranged anew, and its energy is taken against the layer alone, as its own search arranged it, which needn't be the lowest way. What is added can squeeze the spectators into the rest of a small cell, which can cost more than on a wide face at this coverage. Only a metal atom that is added, bare or in a complex, may bond to spectators, and not if one of its ligands is their like. Any other bond to one counts as another species, and so as another step. Whether such a layer would form, or last at a process's temperature, isn't tested here. Each reactant and product is at its lowest found, in a cell of its own with the whole layer.", "the_layer_alone_in_rev-vdW-DF2": {"copies_by_their_bonds": {"C to 1 Mo (×3); C to 2 Mo (×2); C to 3 Mo": 3}}, "search": "The learned potential PET-MAD began 18 scans and 40 guesses with the bonds half made, tried tops in 64 further arrangements of the spectators, and refined the lowest. DFT tried 3 of its lowest paths, and a lower one may exist. Moves between sites, of the spectators too, are taken to be faster than the step.", "known_errors": ["Against 15 barriers of small molecules on Ru, Rh, Ir and NiAl, derived from measurements (three are those of functionals that match molecular beams, one of them RPBE), the mean absolute error was 0.41 eV (46% of the mean size) in rev-vdW-DF2, 0.50 (55%) in r²SCAN+rVV10, 0.35 (39%) in optB88-vdW and 0.16 (18%) in RPBE. On average rev-vdW-DF2 put the 7 from the gas 0.56 eV (77%) too low, the 5 splittings on the surface 0.29 eV (31%) too low and the 3 recombinations 0.28 eV (22%) too high. In rev-vdW-DF2, 29 differences between them of over 0.2 eV (0.87 on average) were 58% off, and 86% had the right sign. So rev-vdW-DF2 missed our pass mark (0.2 eV and 25%, with differences under 50% off and 85% right in sign). RPBE met it. Trends between faces are barely tested. No measured case had a halogen, a precursor or a large ligand, or was on Mo or a silicide.", "That check is of clean faces. Among spectators only two values were checked, water's binding among O on Ru and CO's barrier to burning among O on Rh (with 0.44 of a layer, against the measured 0.5), and the mean absolute error was 0.18 eV (20% of the mean size) in rev-vdW-DF2, 0.33 (37%) in r²SCAN+rVV10, 0.18 (21%) in optB88-vdW and 0.27 (30%) in RPBE. These are too few for a pass.", "A lower arrangement may exist. A fragment that is no step's reactant has seldom had such a start.", "Of 161 random states and tops on covered faces, a search twice as long from another seed found one lower by over 0.1 eV for 29 (18%), by 1.12 eV at most, and only a higher one for 25. It found one for 1 of the 2 that had none.", "In 14 random cases with no spin in the narrower cells, VASP's r²SCAN+rVV10 gave the saddles' heights over their two ends within 0.008 eV of this program's on average (1.0% of their mean size), and 0.04 eV at worst."], "outcome": "The top is a saddle that was converged on DFT's forces, with a negative curvature along its mode. DFT relaxations from its two sides gave the structures before and after it. Those could stop at 0.05 eV/Å, so either may be a shelf and no true minimum.", "top_above_the_reactants_eV": {"covered": {"rev-vdW-DF2": 0.15, "r²SCAN+rVV10": 0.14, "optB88-vdW": 0.18, "RPBE": 0.33, "range": "0.19 eV, 95% of their mean size (0.04 eV without RPBE)"}, "clean": {"rev-vdW-DF2": 0.24, "r²SCAN+rVV10": 0.26, "optB88-vdW": 0.26, "RPBE": 0.29}}, "top_above_the_free_molecule_eV": {"covered": {"rev-vdW-DF2": -0.58, "r²SCAN+rVV10": -0.68, "optB88-vdW": -0.63, "RPBE": 0.49, "range": "1.17 eV, 197% of their mean size (0.10 eV without RPBE)", "signs": "differ, but only by RPBE's"}, "clean": {"rev-vdW-DF2": -0.69, "r²SCAN+rVV10": -0.82, "optB88-vdW": -0.7, "RPBE": 0.15}}, "top_above_the_products_eV": {"covered": {"rev-vdW-DF2": 1.76, "r²SCAN+rVV10": 1.87, "optB88-vdW": 1.81, "RPBE": 1.65, "range": "0.22 eV, 12% of their mean size (0.11 eV without RPBE)"}, "clean": {"rev-vdW-DF2": 1.84, "r²SCAN+rVV10": 1.98, "optB88-vdW": 1.89, "RPBE": 1.69}}, "reaction_energy_eV": {"covered": {"rev-vdW-DF2": -1.61, "r²SCAN+rVV10": -1.73, "optB88-vdW": -1.63, "RPBE": -1.32, "range": "0.41 eV, 26% of their mean size (0.12 eV without RPBE)", "signs": "agree"}, "clean": {"rev-vdW-DF2": -1.61, "r²SCAN+rVV10": -1.72, "optB88-vdW": -1.63, "RPBE": -1.41}}, "rise_of_the_top_from_the_clean_face_eV": {"rev-vdW-DF2": 0.11, "r²SCAN+rVV10": 0.14, "optB88-vdW": 0.07, "RPBE": 0.34, "range": "0.27 eV, 164% of their mean size (0.07 eV without RPBE)", "signs": "agree"}, "rates": {"about": "By transition-state theory, at kT/h over the highest in free energy of the top and the two sides, with no tunnelling, diffusion or count of equivalent paths. Where two fragments meet, a constant is per site, and is to be multiplied by both coverages. The adsorbate's atoms vibrate harmonically on a rigid slab, with imaginary modes and those under 50 cm⁻¹ raised to that, which understates the entropy of what is loosely bound. They leave out the layer's own vibrations and the entropy of its arrangements.", "°C": [200, 300, 400], "forward": {"rev-vdW-DF2_zero_point_change_to_the_top_eV": -0.17, "rev-vdW-DF2_prefactor_over_the_top_at_300_°C_per_s": "1.8e+12", "log10_rate_constant_per_s": {"rev-vdW-DF2": [12.4, 12.4, 12.4], "r²SCAN+rVV10": [12.6, 12.5, 12.5], "optB88-vdW": [12.1, 12.2, 12.2], "RPBE": [10.4, 10.8, 11.0], "range": [2.2, 1.7, 1.5], "range_without_RPBE": [0.5, 0.3, 0.3]}}, "backward": {"rev-vdW-DF2_zero_point_change_to_the_top_eV": -0.05, "rev-vdW-DF2_prefactor_over_the_top_at_300_°C_per_s": "1.9e+13", "log10_rate_constant_per_s": {"rev-vdW-DF2": [-5.0, -1.7, 0.6], "r²SCAN+rVV10": [-6.1, -2.7, -0.2], "optB88-vdW": [-5.5, -2.1, 0.2], "RPBE": [-3.8, -0.8, 1.4], "range": [2.3, 1.9, 1.6], "range_without_RPBE": [1.1, 1.0, 0.8]}}, "from_the_gas": {"about": "Of an ideal gas that is trapped at every collision, and then either leaves or takes this step, on 15 sites a nm². It assumes a free way to where the path begins, which may be a ready hole in the layer, so the real chance may be orders of magnitude lower.", "collisions_per_site_and_s_at_10_Pa": [12000.0, 11000.0, 10000.0], "log10_chance_per_collision_if_the_way_in_is_free": {"rev-vdW-DF2": [0.0, 0.0, 0.0], "r²SCAN+rVV10": [0.0, 0.0, 0.0], "optB88-vdW": [0.0, 0.0, 0.0], "RPBE": [-7.9, -7.1, -6.6], "range": [7.9, 7.1, 6.6], "range_without_RPBE": [0.0, 0.0, 0.0]}}}, "in_rev-vdW-DF2": {"apart": {"CH3CH2OH*": "O to 1 Mo", "CH3CH2O*": "O to 3 Mo", "H*": "H to 3 Mo"}, "along_the_path": {"before": {"eV_against_the_top_on_the_structures_mesh": -0.11, "parting_O8–H9_Å": 1.0, "bonded": "O to 2 Mo"}, "top": {"eV_against_the_top_on_the_structures_mesh": 0.0, "parting_O8–H9_Å": 1.17, "bonded": "O to 2 Mo"}, "after": {"eV_against_the_top_on_the_structures_mesh": -1.65, "parting_O8–H9_Å": 2.88, "bonded": "O to 3 Mo; H to 3 Mo"}}, "at_the_top": {"bonds_to_the_slab_Å": {"O8–Mo(s)": [2.27, 2.35]}, "own_bonds_Å": {"C1–H2": 1.1, "C1–H3": 1.1, "C1–H4": 1.1, "C1–C5": 1.51, "C5–H6": 1.1, "C5–H7": 1.1, "C5–O8": 1.46, "O8–H9": 1.17}, "bader_charge_e": -0.39, "bader_charges_e": {"C1": 0.02, "H2": 0.0, "H3": 0.01, "H4": 0.0, "C5": 0.43, "H6": 0.01, "H7": 0.01, "O8": -1.1, "H9": 0.22}, "work_function_eV": {"the_layer_alone": 3.58, "with_it": 3.41}, "wavenumbers_cm-1": "1008i 62 73 104 144 197 249 309 436 724 782 833 982 1073 1105 1237 1295 1333 1354 1427 1428 1448 2908 2928 2953 2997 3012", "to_the_nearest_spectators_Å": ["H7–H(l) 2.49", "H2–H(l) 2.55", "H3–H(l) 3.12"], "structure_Å": "C1 0.00 0.00 3.78; H2 -0.26 -1.06 3.94; H3 -0.82 0.48 3.23; H4 0.09 0.49 4.76; C5 1.30 0.13 3.01; H6 1.57 1.19 2.85; H7 2.13 -0.37 3.52; O8 1.17 -0.47 1.69; H9 1.79 -1.43 1.44; Mo(s) -0.18 -0.05 -0.09; Mo(s) 2.56 -0.12 -0.16; H(l) 4.43 -0.18 2.56; H(l) -2.27 -1.78 2.55; H(l) -0.88 3.49 2.42"}}, "notes": ["Some of the clean face's values are from a cell of another width.", "In RPBE the reactant lies above the free molecule at this structure, so barriers and rates from that state mean little there."], "doubts": ["The barrier to getting through the layer from the gas has no estimate here, and may be what limits this step."], "run_times": ["a search for a fragment's layers with the learned potential PET-MAD (226 atoms): 3,383 s on 16 vCPUs (AMD EPYC).", "anneals by molecular dynamics, and relaxations with a learned potential, and not DFT (154 atoms): 136 s on one shared H100.", "relaxations with a learned potential, and not DFT (154 atoms): 2 s on one shared H100.", "rev-vdW-DF2 relaxation of a slab in our DFT code, 5 runs (154 atoms): 256 to 524 s each on 16 vCPUs (AMD EPYC).", "a run of our DFT code that needed more memory, 2 runs (154 to 163 atoms): 186 to 326 s each on 16 vCPUs (AMD EPYC).", "rev-vdW-DF2 single point on a slab in our DFT code, with a search for lower electronic states, 2 runs (154 to 163 atoms): 259 s each on 32 vCPUs (AMD EPYC).", "a search for a fragment's poses with the learned potential PET-MAD (109 atoms): 485 s on 16 vCPUs (AMD EPYC).", "a search for a step's saddles with the learned potential PET-MAD, 2 runs (109 to 163 atoms): 1,550 to 2,510 s each on 16 vCPUs (Intel Xeon).", "a search for a fragment's poses among spectators with the learned potential PET-MAD (163 atoms): 795 s on 16 vCPUs (AMD EPYC).", "rev-vdW-DF2 search for a saddle and its ends in our DFT code, with the learned potential PET-MAD choosing the steps (163 atoms): 3,664 s on 16 vCPUs (Intel Xeon).", "rev-vdW-DF2 single point on a slab in our DFT code, with a search for lower electronic states, 2 runs (154 atoms): 61 to 548 s each on 16 vCPUs (AMD EPYC).", "r²SCAN+rVV10 single point on a slab in our DFT code, with a search for lower electronic states, 2 runs (154 to 163 atoms): 332 to 521 s each on 16 vCPUs (AMD EPYC, Intel Xeon).", "optB88-vdW single point on a slab in our DFT code, with a search for lower electronic states, 2 runs (154 to 163 atoms): 117 to 149 s each on 16 vCPUs (AMD EPYC).", "RPBE single point on a slab in our DFT code, with a search for lower electronic states, 2 runs (154 to 163 atoms): 88 to 118 s each on 16 vCPUs (AMD EPYC).", "rev-vdW-DF2 force constants of an adsorbate by finite differences in our DFT code, 2 runs (163 atoms): 986 to 1,237 s each on 16 vCPUs (AMD EPYC)."]}